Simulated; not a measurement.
{"formula": "ZnSe", "space_group": "F-43m", "property": "relaxed structure and formation energy", "method": {"name": "r²SCAN", "program": "dft", "known_error": "On compounds other than oxides and halides in our tests, it missed measured formation enthalpies by 0.06 eV per atom and volumes by 1.6% on average. Its competing phases and elements may have used one too. Put on one zero, their energies agreed within 0.13 meV per atom in nine of ten, but about one magnetic run in fifty ended in another state."}, "notes": ["A learned potential took the relaxation's first steps, and DFT finished it. No distortion of lower symmetry was looked for, except any that an order of spins or orbitals brings, so the crystal may be unstable against one.", "The hull is built from a list of measured and predicted phases of these elements, in the same method. Most of those were relaxed by a learned potential and then loosely by DFT, which in a few left the potential's cell as it was.", "The formation energy is relative to hcp Zn and trigonal Se.", "The gap in r²SCAN is typically 20 to 30% too narrow, by our tests."], "structure": {"cell": {"a": 5.666}, "sites": [["Zn", "4a", 0, 0, 0], ["Se", "4c", 0.25, 0.25, 0.25]], "relaxed_in": "r²SCAN", "before_relaxation": {"source": "a measured one from the Crystallography Open Database", "space_group": "F-43m", "cell": {"a": 5.668}, "sites": [["Zn", "4a", 0, 0, 0], ["Se", "4c", 0.25, 0.25, 0.25]]}}, "values": {"formation_energy_eV_per_atom": -0.851, "energy_above_hull_meV_per_atom": 0, "cohesive_energy_eV_per_atom": 2.85, "band_gap_eV": 1.87, "gap_is_direct": true, "least_direct_gap_eV": 1.87, "density_g_per_cm3": 5.27, "volume_Å3_per_atom": 22.74, "magnetic_order": "none", "dimensions_of_bonding": 3, "is_polar": false, "nearest_neighbours_Å": {"Zn–Se": 2.45}, "neighbours": {"Zn": "4 Se at 2.45 Å [ZnSe₄ tetrahedron]", "Se": "4 Zn at 2.45 Å"}, "lowest_mixture_of_other_formulas": [{"formula": "ZnSe2", "space_group": "Pa-3", "share_of_atoms": 0.75, "formation_energy_eV_per_atom": -0.432, "structure_is_from": "the Materials Project"}, {"formula": "Zn", "share_of_atoms": 0.25}], "energy_above_that_mixture_meV_per_atom": -527}, "measured": ["Measured at an unlisted temperature: a = 5.668 Å (Wyckoff, Crystal Structures, volume 1, 1963; COD 9008857). The relaxed volume is 0.1% smaller.", "The measured enthalpy of formation is −0.881 ± 0.022 eV per atom, at room temperature, by oxide-melt solution calorimetry, taken here to be of the form with space group F-43m (Deore et al., American Mineralogist, 2008).", "Another published value of the enthalpy of formation is −0.85 eV per atom, at 298 K, taken here to be of the form with space group F-43m (quoted by Naydenov and Pritula, arXiv:2312.01095, 2023).", "The measured band gap is 2.82 eV, at 6 K, taken here to be of the form with space group F-43m (quoted by Camargo-Martínez and Baquero, arXiv:1206.3780, 2012).", "The measured binding energy of the exciton is 0.02 eV (quoted by Strzałkowski et al., Materials, 2023).", "The measured zero-point shift of the gap is −55 meV, from extrapolating the gap's dependence on temperature (quoted by Miglio et al., arXiv:2011.12765, 2020).", "The measured electron mass is 0.13 mₑ (quoted by Karazhanov et al., arXiv:cond-mat/0608107, 2006).", "The measured hole mass is 0.57 mₑ, for the heavy hole along [100] (quoted by Karazhanov et al., arXiv:cond-mat/0608107, 2006).", "The measured positron lifetime in the perfect crystal is 240 ps (quoted by Zhang et al., arXiv:1510.06471, 2015).", "The measured bulk modulus is 62.4 GPa (quoted by Toher et al., arXiv:1611.05714, 2016).", "The measured isotropic shear modulus is 28.9 GPa, by ultrasonic pulse-echo overlap, on a polycrystal (Kulin et al., Proceedings of Fourth Annual Conference of Infrared Laser Window Materials, 1975).", "The measured isotropic Young's modulus is 75.4 GPa, by ultrasonic pulse-echo overlap, on a polycrystal (Kulin et al., Proceedings of Fourth Annual Conference of Infrared Laser Window Materials, 1975).", "The measured isotropic Poisson's ratio is 0.306, by ultrasonic pulse-echo overlap, on a polycrystal (Kulin et al., Proceedings of Fourth Annual Conference of Infrared Laser Window Materials, 1975).", "The measured hardness is 1.1 GPa, under a load of 0.5 N, at room temperature, by Vickers indentation, on the (111) face of a single crystal (Yonenaga, Chemistry for Sustainable Development, 2001).", "The measured Debye temperature is about 276 K, from the heat capacity at low temperatures (assessed by Pässler, Physica Status Solidi (b), 2009).", "The measured heat capacity is 25 J/(K·mol of atoms), at 298 K (quoted by Naydenov and Pritula, arXiv:2312.01095, 2023).", "The measured linear thermal expansion is 7.8 × 10⁻⁶/K, at 300 K (quoted by Adachi, Properties of Semiconductor Alloys, 2009).", "The measured thermal conductivity of the lattice is 19 W/(m K), at 300 K (quoted by Toher et al., arXiv:1407.7789, 2014).", "The measured highest Raman-active phonon that isn't an LO mode is 205 cm⁻¹, at room temperature, by Raman scattering, on a film (Lin et al., Journal of Applied Physics, 2007).", "The measured static permittivity is 8.8, extrapolated to 0 K, from low-frequency capacitance (Strzalkowski et al., Applied Physics Letters, 1976).", "The measured electronic permittivity is 5.9 (quoted by Riemelmoser et al., Nature Communications, 2026).", "The measured refractive index is 2.403, for light of 10.5 μm, at 293 K, on a vapour-deposited specimen (quoted by Durvasula and Murarka, GACIAC HB-84-01, 1984).", "The measured electron mobility is 550 cm²/(V s), at room temperature, on a film (quoted by Woods-Robinson et al., arXiv:1910.08153, 2019).", "The measured hole mobility is about 50 cm²/(V s), at room temperature, by time of flight (Heaton et al., Applied Physics Letters, 1972).", "The measured ionisation energy is 6.82 eV, on the (110) face (quoted by Chen and Pasquarello, Physical Review B, 2014).", "The measured elastic constants are C₁₁ = 85.9 GPa, C₁₂ = 50.6 GPa and C₄₄ = 40.6 GPa, at 295 K, by ultrasonic echo measurement (quoted by Wang et al., arXiv:1204.6102, 2012).", "A measured enthalpy of formation is usually for about 298 K, and from the elements in their standard states. It includes zero-point motion and the heat that the compound and its elements take up from 0 K, which a calculated formation energy leaves out.", "A measured gap includes the effects of vibrations and of spin–orbit coupling, which usually narrow it, and an optical one is lower again by the exciton's binding. Where the gap is indirect, a value that isn't said to be direct or indirect may be the lowest direct gap.", "Measured: band gap 2.8 eV (bulk).", "Measured: band gap 2.6 eV (300 K).", "Measured: band gap 2.82 eV.", "Measured: band gap 2.58 eV (298 K).", "Measured: band gap 2.6 eV (cubic).", "Measured: band gap 2.7 eV (p-type).", "Measured: cohesive energy 2.58 eV per atom (heats of formation).", "Measured: cohesive energy 2.58 eV per atom (printed per chemical bond, four bonds per atom pair).", "Measured: cohesive energy 2.58 eV per atom (bulk 3D crystal).", "Measured: density 5.261 g/cm³ (zincblende).", "Measured: density 5.3 g/cm³ (zincblende, 300 K).", "Measured: density 5.263 g/cm³.", "Measured: formation enthalpy -163.2 kJ/mol (zincblende, 300 K).", "Measured: formation enthalpy -163 kJ/mol.", "Measured: formation enthalpy -163 kJ/mol (298 K).", "Measured: volume 22.76 Å³/atom (diffraction).", "Measured: volume 22.55 Å³/atom (diffraction)."], "notes_on_the_results": {"notes": ["Through its 4 Se, Zn shares corners with 12 Zn (Zn–Se–Zn 109°).", "Another structure of this formula, in space group P6_3mc, lies 1 meV per atom above the crystal, which counts as a tie, and has nearly the same volume.", "The relaxed crystal is itself among the listed phases, one from the Materials Project, and the Materials Project or the COD lists a sample in its space group.", "No moments survive from a start with parallel spins.", "The band gap is direct, at Γ."]}, "run_times": {"relaxation_and_ground_state": ["r²SCAN single point, 2 runs (2 atoms): 5 s (6×6×6 k-mesh, spin-polarised) and 5 s (9×9×9 k-mesh) on 4 vCPUs (Intel Xeon).", "r²SCAN relaxation (2 atoms, 6×6×6 k-mesh, 4 steps): 4 s on 4 vCPUs (Intel Xeon).", "r²SCAN single point with band energies, 2 runs (2 atoms, 6×6×6 k-mesh): 4 s (bands at 51 k-points) and 4 s (bands at 2 k-points) on 4 vCPUs (Intel Xeon).", "Together these used 88 vCPU-seconds."]}}